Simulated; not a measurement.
{"formula": "TaIr4Al5", "space_group": "P4/mmm", "property": "electric field gradients and quadrupole couplings", "method": {"name": "r²SCAN", "program": "dft", "known_error": "These runs use's own PAW data, which differ from the ground state's."}, "notes": ["The gradients are for atoms at rest. Vzz is the tensor's principal value of largest size. A coupling is the size of eQVzz/h, for the isotope's tabulated quadrupole moment Q (Stone, IAEA, INDC(NDS)-0833, 2021). A site's number counts its element's sites in the structure's order.", "Spin–orbit coupling is left out, which can move the gradients at and beside Ta and Ir. In our tests it moved some heavy elements' by next to nothing, and Bi's in Bi₂Se₃ by over half."], "caution": "Some of these results are doubtful; see the notes after them.", "values": {"sites": {"Ta": {"Vzz_1e21_V_per_m2": 20.5, "asymmetry": 0.0, "isotope": "181Ta", "quadrupole_coupling_size_MHz": 1569, "highest_NQR_line_MHz": 336}, "Ir1": {"Vzz_1e21_V_per_m2": 7.26, "asymmetry": 0.0, "Vzz_axis": "along c", "isotope": "191Ir", "quadrupole_coupling_size_MHz": 143, "highest_NQR_line_MHz": 71.7}, "Ir2": {"Vzz_1e21_V_per_m2": 6.66, "asymmetry": 0.0, "Vzz_axis": "along c", "isotope": "191Ir", "quadrupole_coupling_size_MHz": 131, "highest_NQR_line_MHz": 65.7}, "Al1": {"Vzz_1e21_V_per_m2": -0.01}, "Al2": {"Vzz_1e21_V_per_m2": -1.41, "asymmetry": 0.0, "isotope": "27Al", "quadrupole_coupling_size_MHz": 5.0, "highest_NQR_line_MHz": 1.5}, "Al3": {"Vzz_1e21_V_per_m2": -0.07, "asymmetry": 0.0, "isotope": "27Al", "quadrupole_coupling_size_MHz": 0.247, "highest_NQR_line_MHz": 0.074}}}, "structure": {"cell": {"a": 2.959, "c": 16.027}, "sites": [["Ta", "1a", 0, 0, 0], ["Ir", "2g", 0, 0, 0.2155], ["Ir", "2g", 0, 0, 0.4057], ["Al", "1d", 0.5, 0.5, 0.5], ["Al", "2h", 0.5, 0.5, 0.1207], ["Al", "2h", 0.5, 0.5, 0.3099]], "relaxed_in": "r²SCAN", "starting_structure": "a guess, made by putting other elements into a known structure and scaling its cell"}, "ground_state": {"method": "r²SCAN", "program": "dft", "energy_above_hull_meV_per_atom": 31, "magnetic_order": "none"}, "notes_on_the_results": {"notes": ["By Löwdin's projections in the DFT code, Ir1's d orbitals hold 8.19 electrons, and dxy + dx²−y² − (dxz + dyz)/2 − dz² is −0.04, with z along the axis of Vzz; Ir2's d orbitals hold 8.19 electrons, and dxy + dx²−y² − (dxz + dyz)/2 − dz² is −0.01, with z along the axis of Vzz. These counts move charge from anions to cations, so they compare only between sites with like neighbours, and to about 0.03 electron. A positive imbalance makes Vzz more positive, but uneven p orbitals, which aren't counted, often outweigh it.", "The gradient at Ir1 and Ir2 is less sure than the known error says.", "At Ta, Al1, Al2 and Al3, a coarser mesh of k-points may change the gradient by up to a quarter, or by 0.04 × 10²¹ V/m² where it is small.", "At Al1 the asymmetry comes out as 0.00, and 27Al's coupling and highest NQR line as 0.039 and 0.012 MHz. Only Vzz is given as a value, and it shows only that the gradient is near zero, since in a metal so small a one may be mostly the k-mesh's noise."]}, "run_times": {"this_property": ["r²SCAN single point with electric field gradients (10 atoms, 2,904 k-points): 88 s on 4 vCPUs (Intel Xeon).", "r²SCAN single point with electric field gradients on a coarser k-mesh as a check (10 atoms, 1,350 k-points): 54 s on 4 vCPUs (Intel Xeon).", "r²SCAN single point (10 atoms, 676 k-points): 18 s on 4 vCPUs (AMD EPYC).", "Together these used 11 vCPU-minutes."]}}